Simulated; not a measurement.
{"reaction": "MoO2(iPr-amd)2 + H2 → MoO2H(iPr-amd) + HiPr-amd", "what": "Exchange of iPr-amd in bis(N,N'-diisopropylacetamidinato)dioxomolybdenum with H2, in the gas", "ligands": {"iPr-amd": "N,N'-diisopropylacetamidinato"}, "about": "Each species is calculated as one uncharged molecule in vacuum, in its lowest form found, whatever its form in a real solid, liquid or vapour. Molecules are chosen to fill series, and some have never been made.", "series": ["Exchange of X in MoO2X2 with H2, in the gas"], "method": {"program": "The DFT code, in Gaussian basis sets, with all electrons and scalar relativity (X2C).", "structures": "Shapes, conformers and spins were searched with the learned potential OrbMol-v2. The lowest few of each spin were then relaxed in PBE0-D3(BJ), which also gave the harmonic vibrations. That used x2c-TZVPPall on C and H, and the energies' basis on other atoms.", "energies": "Single points on those structures, each with a search for lower electronic states, in x2c-TZVPPall (quadruple zeta from K on) with added diffuse functions, and with no counterpoise correction. Open shells are unrestricted, and so is a singlet where that lowers it. Each species has the spin that is lowest in ωB97M-V, which is the main method. ωB97M(2) is a double hybrid.", "thermal_terms": "An ideal gas at 1 bar, of rigid rotors with PBE0-D3(BJ)'s unscaled harmonic vibrations. The entropy of modes under about 100 cm⁻¹ is damped by Grimme's formula. Only one conformer counts, so entropies and free energies of floppy molecules are rough. All the methods share these terms, and the spin–orbit shift.", "charges_and_bond_orders": "Intrinsic charges and spin populations come from the DFT code's own form of intrinsic atomic orbitals, and bond orders are Wiberg–Mayer indices in similar orbitals.", "spin_orbit_coupling": "Its shift is that of self-consistent two-component PBE0, in a triple-zeta basis with spin–orbit core potentials on heavy atoms. A light degenerate radical has its first-order lowering instead, and a free F, Cl or Br atom has its hydride's shift plus that lowering (an atom's from the DFT code's built-in PBE atom)."}, "check_against_measurements": "This reaction counts as unchecked, as the check had too few cases like it. On 30 measured exchange enthalpies (nearly all the mean, per ligand, of replacing all of a centre's halides, methyls or hydrides with HF or water), ωB97M-V is off by a mean of 5 kJ/mol (11%), and passes the marks that were set beforehand.", "check_of_the_search": "Of 139 random reactions that were searched again, with 2.5 times the effort and other random starts, 0 of 263 species and 2 of 32 saddles came out over 4 kJ/mol lower. The largest fall in a barrier was 41 kJ/mol (13%). The reaction enthalpies moved by a mean of 0.1 kJ/mol (0.04%). That leaves out 1 whose repeat hadn't ended.", "products_less_reactants": {"enthalpy_at_298_K_kJ_per_mol": {"ωB97M-V": 69.9, "PBE0-D3(BJ)": 61.1, "r²SCAN-D4": 79.6, "ωB97M(2)": 89.3}, "agreement": "The 4 values agree on its sign. They span 28 kJ/mol, or 40% of ωB97M-V's.", "its_parts_kJ_per_mol": {"ωB97M-V electronic energy": 57.6, "spin–orbit shift": -0.1, "PBE0-D3(BJ) zero-point energy": 19.0, "heating to 298 K": -6.5}, "PBE0-D3(BJ)_entropy_at_298_K_J_per_mol_K": 113, "ωB97M-V_Gibbs_energy_at_1_bar_kJ_per_mol": {"298 K": 36, "500 K": 13, "700 K": -8}, "D3(BJ)_dispersion's_part_of_PBE0's_value_kJ_per_mol": 40.5}, "barrier": {"path": "One step, in the reactant's spin, in which one molecule of the co-reactant binds to the centre, and passes a hydrogen to the leaving ligand's donor atom. No other mechanism was searched, and one may be faster.", "search": "It's the lowest found in 48 tries with the learned potential OrbMol-v2, refined in PBE0-D3(BJ). Only the potential's own saddle, which lies close by, was followed downhill to both sides.", "check_against_measurements": "This kind of step is unchecked, as the check had no such case. A check on 9 measured activation energies (of β-hydride elimination from alkyls of B, Al and Ga, and of the decay of SiH4, Si2H6 and GeH4) missed its marks, as only 5 gave a saddle in PBE0. With ωB97M-V added for such saddles, 9 of the same cases give one, and ωB97M-V is off by a mean of 10 kJ/mol (6.3%), and most on Si2H6, whose saddle lies under its products. Its changes between like molecules are 83% off, and too few are clear for a verdict.", "from_the_separate_reactants_to_the_saddle_without_tunnelling": {"enthalpy_at_298_K_kJ_per_mol": {"ωB97M-V": 145.7, "PBE0-D3(BJ)": 124.7, "r²SCAN-D4": 119.2, "ωB97M(2)": 140.7}, "agreement": "The 4 values agree on its sign. They span 27 kJ/mol, or 18% of ωB97M-V's.", "its_parts_kJ_per_mol": {"ωB97M-V electronic energy": 140.2, "spin–orbit shift": 0.0, "PBE0-D3(BJ) zero-point energy": 15.1, "heating to 298 K": -9.6}, "PBE0-D3(BJ)_entropy_at_298_K_J_per_mol_K": -134, "ωB97M-V_Gibbs_energy_at_1_bar_kJ_per_mol": {"298 K": 186, "500 K": 213, "700 K": 240}, "D3(BJ)_dispersion's_part_of_PBE0's_value_kJ_per_mol": -8.0}, "saddle_in_PBE0-D3(BJ)": {"imaginary_wavenumber_cm⁻¹": 899, "breaking": [{"bond": "H–H", "length_Å": 0.913, "order": 0.53}, {"bond": "Mo–N", "length_Å": 2.93, "order": 0.09}], "forming": [{"bond": "N–H", "length_Å": 1.409, "order": 0.31}, {"bond": "Mo–H", "length_Å": 1.98, "order": 0.22}], "moving_hydrogen's_intrinsic_charge_e": 0.14, "centre's_intrinsic_charge_e": 1.63, "atoms_Å": "Mo 0.000 0.000 0.000; O 1.518 0.195 0.705; O -0.999 1.234 0.556; C 3.280 0.428 -1.876; C 2.065 1.302 -2.138; C 2.168 2.629 -1.395; N 0.820 0.619 -1.812; C -0.287 0.733 -2.583; C -0.252 1.445 -3.898; N -1.311 0.176 -2.027; C -2.665 0.281 -2.518; C -3.368 -1.064 -2.451; C -3.423 1.346 -1.737; H 3.375 0.211 -0.813; H 4.184 0.944 -2.204; H 3.210 -0.514 -2.421; H 2.053 1.517 -3.210; H 3.072 3.166 -1.691; H 1.305 3.264 -1.608; H 2.203 2.457 -0.319; H 0.054 2.483 -3.760; H 0.476 0.975 -4.561; H -1.219 1.437 -4.391; H -2.652 0.580 -3.573; H -2.798 -1.827 -2.984; H -4.360 -0.996 -2.903; H -3.483 -1.380 -1.415; H -3.379 1.126 -0.670; H -4.467 1.390 -2.054; H -2.972 2.329 -1.884; C -3.340 -3.021 2.506; C -3.506 -2.118 1.289; C -4.235 -0.838 1.662; N -2.228 -1.766 0.710; C -1.494 -2.565 -0.022; C -1.935 -3.945 -0.416; N -0.310 -2.078 -0.405; C 0.673 -2.962 -1.033; C 0.740 -2.740 -2.536; C 2.036 -2.825 -0.376; H -2.832 -3.952 2.250; H -4.311 -3.271 2.939; H -2.746 -2.513 3.269; H -4.118 -2.646 0.545; H -3.640 -0.254 2.367; H -5.198 -1.063 2.124; H -4.409 -0.220 0.782; H -3.009 -4.053 -0.285; H -1.692 -4.152 -1.457; H -1.446 -4.701 0.202; H 0.353 -3.992 -0.861; H 1.445 -3.437 -2.993; H -0.239 -2.883 -2.998; H 1.067 -1.723 -2.752; H 2.731 -3.543 -0.815; H 1.970 -3.015 0.695; H 2.448 -1.826 -0.510; H -0.441 -0.783 1.764; H -1.246 -1.086 1.457"}}, "rates": {"method": "Transition-state theory for this one path, with no tunnelling or recrossing, for a free precursor molecule in 100 Pa of the co-reactant. It's capped where the step or its reverse would outrun the collisions of hard spheres 5 Å across. It's the forward rate alone, in the high-pressure limit, so a small molecule at a reactor's pressure can be far slower, and a surface far faster. The rates aren't checked against measurements, and an error of 10 kJ/mol changes one 8-fold at 300 °C. The methods share their entropies, whose error can be tenfold too, and isn't in the spread.", "200 °C": {"log10_of_the_rate_per_s": {"ωB97M-V": -13.1, "PBE0-D3(BJ)": -10.8, "r²SCAN-D4": -10.1, "ωB97M(2)": -12.5}, "spread_across_methods_in_powers_of_ten": 2.9, "in_ωB97M-V": {"set_by": "the saddle", "ΔH_kJ_per_mol": 142, "log10_of_the_prefactor_of_exp(−ΔH/RT)_per_s": 2.6}}, "300 °C": {"log10_of_the_rate_per_s": {"ωB97M-V": -10.2, "PBE0-D3(BJ)": -8.3, "r²SCAN-D4": -7.8, "ωB97M(2)": -9.8}, "spread_across_methods_in_powers_of_ten": 2.4, "in_ωB97M-V": {"set_by": "the saddle", "ΔH_kJ_per_mol": 141, "log10_of_the_prefactor_of_exp(−ΔH/RT)_per_s": 2.7}}, "400 °C": {"log10_of_the_rate_per_s": {"ωB97M-V": -8.2, "PBE0-D3(BJ)": -6.6, "r²SCAN-D4": -6.1, "ωB97M(2)": -7.8}, "spread_across_methods_in_powers_of_ten": 2.1, "in_ωB97M-V": {"set_by": "the saddle", "ΔH_kJ_per_mol": 140, "log10_of_the_prefactor_of_exp(−ΔH/RT)_per_s": 2.7}}}, "species": [{"species": "MoO2(iPr-amd)2", "name": "bis(N,N'-diisopropylacetamidinato)dioxomolybdenum", "formula": "C16H34MoN4O2", "spin": "singlet", "starts_relaxed": {"by the learned potential": 60, "by DFT, until clearly higher": 2}, "in_PBE0-D3(BJ)": {"bonds_to_the_centre": [{"ligand": "O", "count": 2, "distances_Å": {"Mo–O": 1.686}, "bond_order": 1.79, "relaxed_force_constant_N_per_m": 771, "ligand's_intrinsic_charge_e": -0.56}, {"ligand": "iPr-amd", "count": 2, "binds": "by 2 of its 2 possible donor atoms", "distances_Å": {"Mo–N": [2.077, 2.326]}, "sum_of_those_bonds'_orders": 0.88, "ligand's_intrinsic_charge_e": -0.29}], "angles_degrees": {"N–Mo–N": [59, 79, 93, 145], "N–Mo–O": [92, 95, 106, 151], "O–Mo–O": [107]}, "centre's_charge_e": {"intrinsic": 1.69, "Bader": 2.64}, "dipole_moment_D": 4.62, "highest_filled_level_eV": -5.95, "orbital_gap_eV": 4.56, "zero_point_energy_kJ_per_mol": 1304.1, "entropy_at_298_K_J_per_mol_K": 768, "strongest_harmonic_infrared_bands_[cm⁻¹,km/mol]": [[974, 189], [1258, 168], [1467, 210], [1658, 525], [3129, 284]], "atoms_Å": "Mo 0.000 0.000 0.000; O 1.320 -0.247 1.019; O -0.907 1.252 0.674; C 3.533 0.612 -1.209; C 2.390 1.552 -1.558; C 2.366 2.757 -0.627; N 1.115 0.859 -1.527; C 0.167 0.949 -2.479; C 0.402 1.665 -3.768; N -0.917 0.342 -2.110; C -2.157 0.299 -2.842; C -2.748 -1.101 -2.776; C -3.127 1.336 -2.292; H 3.390 0.201 -0.209; H 4.483 1.148 -1.233; H 3.590 -0.216 -1.917; H 2.553 1.912 -2.579; H 3.306 3.309 -0.683; H 1.549 3.434 -0.885; H 2.219 2.430 0.404; H 0.642 2.713 -3.580; H 1.251 1.222 -4.293; H -0.468 1.623 -4.417; H -1.972 0.527 -3.899; H -2.054 -1.835 -3.187; H -3.682 -1.149 -3.339; H -2.951 -1.372 -1.740; H -3.293 1.166 -1.228; H -4.086 1.287 -2.812; H -2.721 2.343 -2.406; C -1.816 -1.419 2.875; C -2.408 -1.595 1.483; C -3.528 -0.598 1.232; N -1.373 -1.486 0.472; C -0.815 -2.526 -0.175; C -1.329 -3.920 -0.029; N 0.180 -2.133 -0.908; C 1.054 -2.982 -1.677; C 1.331 -2.347 -3.031; C 2.344 -3.239 -0.911; H -1.017 -2.141 3.055; H -2.582 -1.549 3.642; H -1.392 -0.418 2.978; H -2.835 -2.601 1.418; H -3.136 0.419 1.253; H -4.296 -0.692 2.002; H -3.994 -0.769 0.261; H -2.379 -3.965 -0.324; H -0.767 -4.622 -0.637; H -1.266 -4.238 1.013; H 0.566 -3.947 -1.862; H 1.982 -2.988 -3.629; H 0.403 -2.182 -3.581; H 1.820 -1.382 -2.897; H 3.033 -3.848 -1.500; H 2.140 -3.755 0.029; H 2.830 -2.293 -0.669"}}, {"species": "H2", "name": "hydrogen", "formula": "H2", "smiles": "[H][H]", "spin": "singlet"}, {"species": "MoO2H(iPr-amd)", "name": "(N,N'-diisopropylacetamidinato)hydridodioxomolybdenum", "formula": "C8H18MoN2O2", "spin": "singlet", "starts_relaxed": {"by the learned potential": 36, "by DFT, until clearly higher": 1}, "in_PBE0-D3(BJ)": {"bonds_to_the_centre": [{"ligand": "O", "count": 2, "distances_Å": {"Mo–O": 1.682}, "bond_order": 1.78, "relaxed_force_constant_N_per_m": 801, "ligand's_intrinsic_charge_e": -0.57}, {"ligand": "H", "count": 1, "distances_Å": {"Mo–H": 1.702}, "bond_order": 0.76, "relaxed_force_constant_N_per_m": 210, "ligand's_intrinsic_charge_e": -0.2}, {"ligand": "iPr-amd", "count": 1, "binds": "by 2 of its 2 possible donor atoms", "distances_Å": {"Mo–N": [2.091, 2.162]}, "sum_of_those_bonds'_orders": 1.03, "ligand's_intrinsic_charge_e": -0.18}], "angles_degrees": {"H–Mo–N": [74, 134], "H–Mo–O": [98, 99], "N–Mo–N": [61], "N–Mo–O": [104, 108, 123, 124], "O–Mo–O": [113]}, "centre's_charge_e": {"intrinsic": 1.53, "Bader": 2.43}, "dipole_moment_D": 7.02, "highest_filled_level_eV": -6.87, "orbital_gap_eV": 5.5, "zero_point_energy_kJ_per_mol": 680.0, "entropy_at_298_K_J_per_mol_K": 544, "strongest_harmonic_infrared_bands_[cm⁻¹,km/mol]": [[995, 224], [1034, 96], [1562, 222], [1596, 262], [1938, 120]], "atoms_Å": "Mo 0.000 0.000 0.000; O -1.311 0.237 -1.027; O -0.381 0.222 1.628; H 0.814 1.473 -0.253; C 0.310 -3.305 1.961; C 0.003 -3.216 0.472; C -1.492 -3.243 0.210; N 0.562 -2.011 -0.111; C 1.841 -1.778 -0.379; C 2.935 -2.790 -0.327; N 1.987 -0.507 -0.684; C 3.246 0.147 -0.971; C 3.080 1.086 -2.153; C 3.769 0.878 0.257; H -0.100 -2.435 2.478; H -0.133 -4.205 2.391; H 1.385 -3.333 2.146; H 0.452 -4.076 -0.040; H -1.985 -2.411 0.718; H -1.925 -4.171 0.584; H -1.703 -3.160 -0.856; H 3.487 -2.793 -1.268; H 2.544 -3.787 -0.145; H 3.639 -2.538 0.468; H 3.972 -0.625 -1.248; H 2.732 0.546 -3.034; H 2.349 1.862 -1.918; H 4.029 1.570 -2.393; H 3.059 1.648 0.564; H 3.907 0.193 1.095; H 4.726 1.356 0.042"}}, {"species": "HiPr-amd", "name": "N,N'-diisopropylacetamidine", "formula": "C8H18N2", "smiles": "CC(=NC(C)C)NC(C)C", "spin": "singlet"}], "run_times": ["search over shapes, conformers and spins, with the learned potential OrbMol-v2, 4 runs (2 to 57 atoms): 10 to 1,385 s each on 4 vCPUs (AMD EPYC).", "PBE0-D3(BJ) relaxations and vibrations, in the DFT code (57 atoms): 1,107 s on 32 vCPUs (AMD EPYC).", "single points in four functionals, with PBE0's charges and bond orders, in the DFT code, 2 runs (57 to 59 atoms): 446 to 624 s each on 32 vCPUs (AMD EPYC).", "PBE0-D3(BJ) relaxations and vibrations, in the DFT code (2 atoms): 3 s on 4 vCPUs (AMD EPYC).", "single points in four functionals, with PBE0's charges and bond orders, in the DFT code (2 atoms): 10 s on 4 vCPUs (AMD EPYC).", "PBE0-D3(BJ) relaxations and vibrations, in the DFT code, 2 runs (28 to 31 atoms): 95 to 461 s each on 16 vCPUs (AMD EPYC).", "single points in four functionals, with PBE0's charges and bond orders, in the DFT code, 2 runs (28 to 31 atoms): 60 to 222 s each on 16 vCPUs (AMD EPYC).", "PBE0 single points without and with spin–orbit coupling, in the DFT code, 2 runs (31 to 57 atoms): 34 to 93 s each on 16 vCPUs (AMD EPYC).", "PBE0 single points without and with spin–orbit coupling, in the DFT code (2 atoms): 3 s on 4 vCPUs (AMD EPYC).", "PBE0 single points without and with spin–orbit coupling, in the DFT code (28 atoms): 14 s on 8 vCPUs (AMD EPYC).", "search for the saddle point, with the learned potential OrbMol-v2 (59 atoms): 4,675 s on 4 vCPUs (AMD EPYC).", "PBE0-D3(BJ) saddle search and vibrations, in the DFT code (59 atoms): 866 s on 32 vCPUs (AMD EPYC).", "PBE0 single points without and with spin–orbit coupling, in the DFT code (59 atoms): 64 s on 32 vCPUs (AMD EPYC)."]}